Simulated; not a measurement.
{"formula": "Sr3Mg2Sb4", "space_group": "C2/m", "property": "plasma frequency and Fermi velocity", "method": {"name": "r²SCAN+rVV10", "program": "The DFT code and BoltzTraP2 26.3.1", "known_error": "In our tests on 28 metals, its plasma frequencies missed the measured ones by 13% in the median and were mostly too high, most of all in the magnets Fe and FeSn, at 1.7 and 2.6 times the measured."}, "notes": ["BoltzTraP2 interpolated the bands from 4424 irreducible k-points. The sums over the Fermi surface are at 300 K, without spin–orbit coupling. The plasma frequency is Drude's, unscreened. All electrons are taken to have one mean free path λ, which isn't calculated. Correlations that make electrons heavier are left out."], "caution": "Some of these results are doubtful; see the notes after them.", "structure": {"cell": {"a": 17.245, "b": 4.707, "c": 7.59, "beta": 112.28}, "sites": [["Sr", "2a", 0, 0, 0], ["Sr", "4i", 0.1392, 0, 0.5688], ["Mg", "4i", 0.3237, 0, 0.0199], ["Sb", "4i", 0.2094, 0, 0.2108], ["Sb", "4i", 0.4942, 0, 0.3075]], "relaxed_in": "r²SCAN+rVV10", "starting_structure": "a calculated one, made by putting other elements into a structure from the Materials Project or the Crystallography Open Database and relaxing it with the learned potential PET-OMat"}, "values": {"plasma_frequency_eV": 1.05, "rms_fermi_velocity_1e5_m_per_s": 3.51, "resistivity_times_mean_free_path_1e-16_ohm_m2": 171, "lowest_plasma_frequency_eV": 0.39, "highest_plasma_frequency_eV": 1.39, "resistivity_times_mean_free_path_along_best_axis_1e-16_ohm_m2": 103, "resistivity_times_mean_free_path_along_worst_axis_1e-16_ohm_m2": 896}, "ground_state": {"method": "r²SCAN+rVV10", "program": "dft", "energy_above_hull_meV_per_atom": 27, "magnetic_order": "none"}, "notes_on_the_results": {"notes": ["The plasma frequency is 1.39 eV along c, 1.11 along b and 0.39 normal to the bc plane, with a root mean square of 1.05. On their own k-mesh, these sums have 0.11 states per eV and atom at the Fermi level.", "The resistivity times λ is 103 × 10⁻¹⁶ Ω m² along c, 148 along b and 896 normal to the bc plane, with a harmonic mean of 171.", "In this method it has few carriers, whose number rests on a slight overlap of the bands, so these figures are only rough."]}, "run_times": {"this_property": ["r²SCAN+rVV10 single point with band energies, 10 runs (9 atoms, 160 k-points): from 9 s (bands at 86 k-points) to 78 s (bands at 2,212 k-points) on 16 vCPUs (AMD EPYC), summing to 5.1 min.", "BoltzTraP2, band interpolation and Boltzmann transport, 4 runs (9 atoms, 3 bands): from 2 s (262 irreducible k-points) to 8 s (1,589 irreducible k-points) on 4 vCPUs (AMD EPYC), summing to 16 s.", "BoltzTraP2, band interpolation and Boltzmann transport (9 atoms, 3 bands, 4,424 irreducible k-points): 81 s on 32 vCPUs (AMD EPYC).", "Together these used 2.1 vCPU-hours."]}}